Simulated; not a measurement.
{"property": "segregation of a dopant, solute or vacancy to a planar fault", "host": "Ru", "host_structure": "hcp", "fault": "I2 stacking fault on (0 0 0 1)", "guest": "V on a site of Ru", "series": ["Guests on sites of Ru at the I2 stacking fault on (0 0 0 1) in hcp Ru"], "definition": "A segregation energy is that of the cell with the guest at a site, less that with it at the reference, 11.8 Å from the fault's middle. A negative one means that the fault binds the guest.", "method": "r²SCAN, with plane waves and PAW, in a fixed periodic cell of 144 sites, in which the faults lie 26 Å apart and the guest 9.4 Å from its images. The learned potential PET-MAD, which knows no charge, relaxed 15 starts, with the guest or its neighbours pushed off each site. r²SCAN relaxed every atom, from each ideal site, keeping each start's symmetry. The plane waves faded out smoothly about a cutoff of 450 eV, with Gaussian smearing of 0.2 eV, and energies are taken to zero width. It was relaxed on 4×4×1 k-points, and its energy is on 7×7×2. The DFT code's search for lower electronic states ran on each final structure, on the coarser mesh, and included magnetic ones. PBEsol and RPBE repeated the main sites as single points on r²SCAN's structures, at 360 and 360 eV. The structures were scaled by 0.996 for PBEsol and 1.011 for RPBE, which brings the pure host to that functional's own volume. There is no spin–orbit coupling, and no vibration or temperature. Neighbours are listed out to 3.22 Å, or to 1.22 times the nearest one's distance if that is more.", "known_errors": "No segregation energy has been checked directly. The changes that they imply in an intrinsic fault's energy missed their check against four measured alloys of Cu and Ag, with 5 to 10% of solute: all fell, as measured, but the median error was 75% (8 mJ/m²), and the three of Cu fell too far. Wider or longer cells, or denser k-meshes, moved the energies of ten substitutional solutes in nonmagnetic elemental metals by 0.005 eV (5%) on average, and at most by 0.02. Larger cells weren't tried in compounds. A search with three times the starts and no symmetry changed one of 13 cases drawn at random, none of them an interstitial, by over 0.01 eV. That was Ni in TiN, by 0.06, which can leave its site in several directions. A metal's expansion is an estimate, corrected by the finer mesh's stress and a guessed stiffness, and can differ by 0.05 Å from its relaxed structure's.", "doubts": ["Some of these results are doubtful; see the notes after them."], "segregation_energy_on_the_site_nearest_the_fault's_middle_eV": {"r2SCAN": -0.053, "PBEsol": -0.041, "RPBE": -0.043}, "sites": [{"height_ang": -1.11, "segregation_energy_eV": {"r2SCAN": -0.053, "PBEsol": -0.041, "RPBE": -0.043}, "r2SCAN": {"without_the_guest": {"stacking": "cubic", "neighbours_ang": "3 Ru at 2.643, 6 Ru at 2.704, 3 Ru at 2.720", "bader_charge_e": -0.01}, "neighbours_ang": "1 Ru at 2.631, 2 Ru at 2.644, 4 Ru at 2.700, 4 Ru at 2.707, 1 Ru at 2.717", "move_off_the_site_ang": 0.02, "bader_charge_e": 1.16, "segregation_on_the_coarser_mesh_eV": -0.033}}, {"height_ang": -3.25, "segregation_energy_eV": {"r2SCAN": -0.036, "PBEsol": -0.031, "RPBE": -0.033}, "r2SCAN": {"without_the_guest": {"stacking": "hexagonal", "neighbours_ang": "3 Ru at 2.627, 3 Ru at 2.643, 6 Ru at 2.704", "bader_charge_e": 0.01}, "neighbours_ang": "1 Ru at 2.618, 3 Ru at 2.628, 2 Ru at 2.631, 6 Ru at 2.696", "move_off_the_site_ang": 0.01, "bader_charge_e": 1.17, "segregation_on_the_coarser_mesh_eV": -0.039}}, {"height_ang": -5.36, "segregation_energy_eV": {"r2SCAN": -0.022}, "r2SCAN": {"without_the_guest": {"stacking": "hexagonal", "neighbours_ang": "3 Ru at 2.627, 3 Ru at 2.648, 6 Ru at 2.704", "bader_charge_e": 0.0}, "neighbours_ang": "3 Ru at 2.600, 3 Ru at 2.653, 6 Ru at 2.697", "move_off_the_site_ang": 0.02, "bader_charge_e": 1.17, "segregation_on_the_coarser_mesh_eV": -0.024}}, {"height_ang": -9.63, "segregation_energy_eV": {"r2SCAN": 0.015}, "r2SCAN": {"without_the_guest": {"stacking": "hexagonal", "neighbours_ang": "6 Ru at 2.643, 6 Ru at 2.704", "bader_charge_e": 0.0}, "neighbours_ang": "6 Ru at 2.631, 6 Ru at 2.698", "move_off_the_site_ang": 0.0, "bader_charge_e": 1.17, "segregation_on_the_coarser_mesh_eV": 0.017}}, {"height_ang": -11.76, "role": "the reference", "stands_at_eV": 0.0, "r2SCAN": {"without_the_guest": {"stacking": "hexagonal", "neighbours_ang": "6 Ru at 2.641, 6 Ru at 2.704", "bader_charge_e": 0.0}, "neighbours_ang": "3 Ru at 2.625, 3 Ru at 2.635, 6 Ru at 2.697", "move_off_the_site_ang": 0.01, "bader_charge_e": 1.17}}], "change_in_the_fault's_energy_for_each_percent_of_those_sites_mJ_per_m2": {"about": "It's an estimate for dilute guests spread at random, with no segregation. One part sums the energies on the 6 atomic planes of Ru nearest the fault, and is uncertain by about 2.3, from the reference alone. The other is from the fault's own stress, as each per cent changes the lattice by −0.008%, taken as alike along all axes.", "r2SCAN": -5.9, "its_parts": {"from_the_sites": -5.6}}, "relaxation_volume_at_the_reference_from_the_cell's_pressure_r2SCAN_ang3": -0.3, "clean_fault_r2SCAN": {"energy_mJ_per_m2": 661, "expansion_along_the_normal_ang": 0.08, "volume_for_each_site_ang3": 13.54}, "perfect_crystal_r2SCAN": {"space_group": "P6_3/mmc (194)", "unstrained_cell_to_which_the_indices_refer": {"a_ang": 2.704, "b_ang": 2.704, "c_ang": 4.263, "alpha": 90.0, "beta": 90.0, "gamma": 120.0}, "bulk_modulus_at_fixed_shape_and_sites_GPa": 338}, "structures_r2SCAN": {"about": "The atoms are those nearest the guest, in Å from it, with z along the fault's normal.", "cell_ang": [[8.113, -4.684, 0.0], [0.0, 9.368, 0.0], [-1.352, -0.781, 25.654]], "at_a_height_of_-1.11_ang": ["V 0.000 0.000 0.000", "Ru -1.328 -0.766 -2.138", "Ru 0.015 1.559 -2.135", "Ru 1.358 -0.767 -2.135", "Ru 0.024 -1.551 2.207", "Ru -1.331 0.796 2.207", "Ru -1.350 -2.339 -0.011", "Ru -2.701 0.001 -0.011", "Ru 1.360 -2.339 -0.012", "Ru -1.345 2.347 -0.012", "Ru 1.354 2.346 -0.012", "Ru 2.709 0.000 -0.012", "Ru 1.373 0.793 2.206", "Ru 0.016 -3.107 -2.139", "Ru -2.683 1.567 -2.139", "Ru 2.715 1.567 -2.140", "Ru -2.674 -1.544 2.214", "Ru 2.718 -1.544 2.212", "Ru 0.022 3.126 2.212", "Ru 0.014 0.008 -4.249", "Ru -1.339 -0.773 4.350", "Ru 0.012 1.567 4.351", "Ru 1.362 -0.773 4.351", "Ru -1.336 3.912 -2.149", "Ru 2.720 -3.114 -2.149", "Ru -1.320 -3.886 2.217", "Ru -4.026 0.800 2.217", "Ru 4.072 -0.771 -2.148", "Ru 1.368 3.912 -2.148", "Ru -4.050 -2.338 -0.014"], "at_the_reference": ["V 0.000 0.000 0.000", "Ru 1.344 0.776 2.116", "Ru -0.001 -1.554 2.116", "Ru -1.346 0.776 2.116", "Ru 1.339 0.773 -2.130", "Ru -0.004 -1.555 -2.129", "Ru -1.349 0.774 -2.129", "Ru 1.341 2.340 -0.006", "Ru 2.697 -0.009 -0.006", "Ru -1.356 -2.332 -0.007", "Ru -2.697 -0.008 -0.007", "Ru 1.356 -2.332 -0.006", "Ru -1.341 2.341 -0.006", "Ru 2.702 -1.561 2.120", "Ru -0.001 3.121 2.120", "Ru -2.704 -1.561 2.120", "Ru 2.697 -1.563 -2.132", "Ru -0.005 3.117 -2.132", "Ru -2.707 -1.563 -2.133", "Ru 0.001 0.001 4.240", "Ru -0.004 -0.002 -4.249", "Ru -1.351 -3.903 2.122", "Ru 1.349 -3.903 2.122", "Ru -4.056 0.781 2.122", "Ru -2.706 3.120 2.122", "Ru 2.700 3.118 -2.134", "Ru 4.050 0.779 -2.134", "Ru 1.346 -3.905 -2.134", "Ru -2.709 3.118 -2.134", "Ru 0.000 -4.683 -0.007"]}, "notes_on_the_results": {"doubts": ["The two farthest sites differ by 0.015 eV, or 28% of the largest energy near the fault, so the reference is that uncertain."]}, "run_times": ["r²SCAN relaxation of the perfect crystal, in the DFT code (2 atoms): 19 s on 8 vCPUs (AMD EPYC).", "r²SCAN relaxation of a fault, with single points of it and of the perfect crystal, in the DFT code (12 atoms): 246 s on 16 vCPUs (AMD EPYC).", "a search of a guest's sites and forms on the learned potential PET-MAD (144 atoms): 43 s on 16 vCPUs (Intel Xeon).", "r²SCAN runs of the wide cell without a guest, in the DFT code, 2 runs (144 atoms): 142 to 395 s each on 16 vCPUs (AMD EPYC).", "r²SCAN relaxation and single point of a guest at one site, in the DFT code (144 atoms): 1,503 s on 32 vCPUs (AMD EPYC).", "r²SCAN relaxation and single point of a guest at one site, in the DFT code, 5 runs (144 atoms): 2,706 to 3,257 s each on 16 vCPUs (AMD EPYC).", "PBEsol search for the perfect crystal's volume, in the DFT code (2 atoms): 7 s on 8 vCPUs (AMD EPYC).", "PBEsol single points on r²SCAN's structures, in the DFT code, 3 runs (144 atoms): 848 to 987 s each on 16 vCPUs (AMD EPYC).", "RPBE search for the perfect crystal's volume, in the DFT code (2 atoms): 9 s on 8 vCPUs (AMD EPYC).", "RPBE single points on r²SCAN's structures, in the DFT code, 3 runs (144 atoms): 897 to 967 s each on 16 vCPUs (AMD EPYC)."]}